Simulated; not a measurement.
{"formula": "Hg2PBrCl", "space_group": "C2/m", "property": "point defect", "of": {"defect": "Cl vacancy"}, "method": {"name": "DD-RSH-CAM supercell at one k-point, with the atoms held where r²SCAN+rVV10 left them after a search in PBEsol, and corrected for its size", "program": "VASP 6.6.1, with our DFT code for the band gap and the permittivities, and pydefect 0.10.1 for the correction", "known_error": "Seven anion vacancies' levels were 0.2 eV from measured ones on average."}, "notes": ["Charges from +3 to −1 were calculated, in a supercell of 50 atoms whose images lie 11.2 Å apart. There, at one mean-value k-point, away from Γ, VASP relaxed 15 defect structures with PBEsol, and then, with r²SCAN+rVV10, the best at each charge that the defect held. A relaxation stops, often at its first step in the second functional, once it is predicted to gain under 4 meV more in the first or 8 meV in the second, and that gain is counted. One that runs out of steps may have up to 50 meV left. The size correction (after Kumagai and Oba) uses a static permittivity of 17 to 27 by axis.", "The remaining notes are on the crystal's structure and ground state.", "The gap in r²SCAN+rVV10 is typically 20 to 30% too narrow, by our tests."], "caution": "Some of these results are doubtful; see the notes after them.", "structure": {"cell": {"a": 8.857, "b": 8.064, "c": 7.735, "beta": 117.53}, "sites": [["Hg", "4e", 0.25, 0.25, 0], ["Hg", "4i", 0.2227, 0, 0.4266], ["P", "4i", 0.139, 0, 0.081], ["Br", "4h", 0, 0.2293, 0.5], ["Cl", "4i", 0.391, 0, 0.7826]], "relaxed_in": "r²SCAN+rVV10", "starting_structure": "a calculated one, made by putting other elements into a structure from the Materials Project or the Crystallography Open Database and relaxing it with the learned potential PET-OMat"}, "values": {"host_band_gap_eV": 2.53, "stable_charges": [1, -1], "transition_levels": [{"charges": "+1/-1", "above_valence_band_eV": 2.11, "below_conduction_band_eV": 0.41}]}, "ground_state": {"method": "r²SCAN+rVV10", "program": "our DFT code", "energy_above_hull_meV_per_atom": 0, "magnetic_order": "none"}, "notes_on_the_results": {"notes": ["VASP then ran DD-RSH-CAM on three of the defect's structures and on the perfect cell, with the atoms held. Those are the states that were stable in r²SCAN or might become so, and the hybrid hasn't tested any other charge. The valence-band top is the perfect cell's highest level, moved by r²SCAN's step from its k-point to the true top, and the gap of 2.5 eV is DD-RSH-CAM's by our DFT code. These values leave out spin–orbit coupling, which narrows the ground state's gap by 0.04 eV. DD-RSH-CAM's share of exact exchange falls from 100% at short range to 14% at long range, which is the inverse of the crystal's electronic permittivity, and is half way between at 0.4 Å.", "As the Fermi level rises through the gap, the defect's charge goes from +1 to −1. (+1/−1) lies 2.11 eV above the valence-band top and 0.41 eV below the conduction-band bottom. It takes more than one electron at once (negative U), and there the charge 0 lies 0.41 eV higher by a hydrogen-like estimate.", "Counting from the valence-band top, the study from r²SCAN+rVV10's energies, in HSE06's gap of 2.1 eV, has (+1/−1) at 1.63 eV. That puts (+1/−1) 0.51 eV below HSE06's conduction-band bottom.", "At a charge of +1, one Br atom nearby moves 1.7 Å towards the site, and then has 3 Hg at 2.67 to 3.08 Å. At a charge of −1, one Hg atom nearby moves 2.2 Å, into the empty site, and then has 4 Hg at 3.20 to 3.87 Å, 1 Cl at 3.21 Å, 4 Br at 3.28 to 3.34 Å and 1 P at 3.90 Å.", "At a charge of −1 it has in effect become Hg on Cl's site beside a vacancy of Hg. No barrier to that change was calculated, so a plain vacancy may persist, with other levels. Only the nearest neighbours are listed, so longer bonds may be left out."]}, "run_times": {"this_property": ["Our DFT code, r²SCAN DFPT permittivity and Born charges with their ground state (10 atoms, 60 k-points, further k-points of its own for the field's response): 32 s on 16 vCPUs (Intel Xeon).", "Our DFT code, RPA@r²SCAN dielectric matrix at one q-point with its ground state (10 atoms, 2 k-points, 1,022 empty bands, 150 eV screening cutoff): 19 s on 16 vCPUs (Intel Xeon).", "Our DFT code, DD-RSH-CAM single point (10 atoms, 45 k-points): 1.7 min on 16 vCPUs (Intel Xeon).", "Our DFT code, DD-RSH-CAM's screened stand-in single point with band energies (10 atoms, 45 k-points, bands at 6 k-points): 2.6 min on 16 vCPUs (Intel Xeon).", "Our DFT code, r²SCAN single point, 2 runs (10 atoms): 13 s (45 k-points) and 25 s (175 k-points) on 4 vCPUs (Intel Xeon).", "Our DFT code, r²SCAN single point with band energies (10 atoms, 45 k-points, bands at 104 k-points): 10 s on 16 vCPUs (Intel Xeon).", "Our DFT code, r²SCAN single point with band energies, 3 runs (10 atoms): from 11 s (45 k-points, bands at 11 k-points) to 18 s (45 k-points, bands at 31 k-points) on 4 vCPUs (Intel Xeon), summing to 44 s.", "Our DFT code, HSE06 single point with band energies (10 atoms, 45 k-points, bands at 6 k-points): 82 s on 16 vCPUs (Intel Xeon).", "Our DFT code, r²SCAN DFPT Γ-point phonons, permittivity and Born charges with their ground state (10 atoms, 60 k-points, further k-points of its own for the field's response): 1.7 min on 16 vCPUs (Intel Xeon).", "Our DFT code, r²SCAN DFPT Γ-point phonons with their ground state (10 atoms, 245 k-points): 94 s on 16 vCPUs (Intel Xeon).", "pydefect, finite-size charge corrections, 16 runs: 2 to 3 s each on 4 vCPUs, summing to 33 s.", "Its runs, timed or not, include those on the perfect crystal, and the semilocal search for the defect's structures."]}}